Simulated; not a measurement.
{"formula": "LaAs2", "space_group": "Cc", "property": "spin–orbit splittings at the band edges", "method": {"name": "r²SCAN with spin–orbit coupling", "program": "dft", "known_error": "In our tests on 11 semiconductors with no atom heavier than tellurium, r²SCAN's split-off energies were typically 5% under the measured ones (in Carrier and Wei, arXiv:cond-mat/0403409), while its gaps are usually too narrow, and its spin splittings have had only one test against measurement (Sakano et al., arXiv:1205.3005)."}, "notes": ["The bands, and so the gap, were made self-consistent with spin–orbit coupling, with no atom moved.", "Coordinates of k are in the reciprocal axes of the conventional cell."], "values": {"r²SCAN_gap_without_the_coupling_eV": 0.8, "r²SCAN_gap_with_the_coupling_eV": 0.79, "valence_top_at": "near k = (0.02, 0, 0)", "conduction_bottom_at": "near k = (0, 0.96, 0)", "valence_spin_splitting_meV": 2, "valence_spin_splitting_coefficient_α_eV_Å": 0.09, "conduction_spin_splitting_meV": 4, "conduction_spin_splitting_coefficient_α_eV_Å": 0.11}, "structure": {"cell": {"a": 12.98, "b": 14.556, "c": 9.154, "beta": 134.81}, "sites": [["La", "4a", 0, 0.0404, 0], ["La", "4a", 0.1048, 0.4584, 0.304], ["La", "4a", 0.1834, 0.2218, 0.6023], ["La", "4a", 0.3898, 0.1974, 0.2068], ["As", "4a", 0.0804, 0.1285, 0.7864], ["As", "4a", 0.2029, 0.3772, 0.0967], ["As", "4a", 0.2926, 0.1274, 0.4275], ["As", "4a", 0.3136, 0.0256, 0.6752], ["As", "4a", 0.3201, 0.3735, 0.9687], ["As", "4a", 0.3947, 0.3725, 0.6937], ["As", "4a", 0.4791, 0.1188, 0.9879], ["As", "4a", 0.4858, 0.2477, 0.6289]], "relaxed_in": "r²SCAN", "starting_structure": "a measured one from the Crystallography Open Database"}, "ground_state": {"method": "r²SCAN", "program": "dft", "energy_above_hull_meV_per_atom": 0, "magnetic_order": "none"}, "notes_on_the_results": {"notes": ["Without the coupling, neither edge is a threefold level that lies clear of the other bands, so no split-off energy is given.", "Spins at the valence edge: the band's two branches lie 2.3 meV apart. The edge lies 0.014 Å⁻¹ from Γ, where time reversal makes them meet, and under 1 meV higher than the band there. Near Γ they part by 2αk, with a linear coefficient α of 0.09 eV Å across [1 0 −1] and next to nothing along it. The spins turn the opposite way to k as k goes round the point, in Dresselhaus's pattern. Their component along any one axis makes up at most 51% of their squared length, with each direction of k weighted by its splitting squared.", "Spins at the conduction edge: the band's two branches lie 3.8 meV apart. The edge lies 0.018 Å⁻¹ from the zone-boundary point k = (0, 1, 0), where time reversal makes them meet, and under 1 meV lower than the band there. Near that point they part by 2αk, with a linear coefficient α of 0.11 eV Å along [0 1 0] and next to nothing across it. The spins keep mostly to one axis, along [0 0 1]. Their component along it makes up 92% of their squared length, with each direction of k weighted by its splitting squared.", "The remaining notes are on the crystal's structure and ground state.", "At its size, the gap in r²SCAN is typically 20 to 40% too narrow, by our tests, and can be under half the real one."]}, "run_times": {"this_property": ["r²SCAN+SOC single point with band energies (24 atoms, 3×3×3 k-mesh, with a search for the band edges): 46 min on 16 vCPUs (Intel Xeon)."]}}